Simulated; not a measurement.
{"formula": "BaAgRhF6", "space_group": "P312", "property": "elastic stiffness", "method": {"name": "r²SCAN, from the stresses under strains of about 1% with the atoms relaxed, at 0 K", "program": "dft", "known_error": "In our tests of r²SCAN on semiconductors and insulators without moments, the bulk modulus was typically 6% from the measured one (167 crystals), and the shear modulus 4%, mostly too high (57)."}, "notes": ["The constants are the independent ones, in Voigt's notation, with x along a and y in the plane of a and b.", "The first three moduli are a polycrystal's, as Hill's means of Reuss's and Voigt's bounds, and they give the sound speeds and the Debye temperature. The hydrostatic bulk modulus is a single crystal's, in the limit of zero pressure. The minimum conductivity is Cahill's estimate of what vibrations alone would carry in the same solid fully disordered, at high temperature, and isn't the crystal's.", "An elastically stable crystal can still have unstable vibrations.", "The remaining notes are on the crystal's structure and ground state.", "r²SCAN puts Cu's and Ag's filled d levels too high, so such a compound's gap is typically 1 to 2 eV too narrow, and can close."], "caution": "Some of these results are doubtful; see the notes after them.", "values": {"bulk_modulus_GPa": 53.2, "shear_modulus_GPa": 11.5, "young_modulus_GPa": 32.3, "poisson_ratio": 0.4, "elastically_stable": true, "elastic_constants_GPa": {"C11": 75.9, "C12": 62.0, "C13": 45.3, "C33": 51.0, "C44": 23.4, "C15": 5.0}, "density_g_per_cm3": 4.87, "hydrostatic_bulk_modulus_GPa": 49.9, "bulk_modulus_bounds_GPa": [49.9, 56.4], "shear_modulus_bounds_GPa": [9.0, 14.1], "universal_anisotropy_index": 3.0, "bulk_over_shear_modulus": 4.61, "young_moduli_along_x_y_z_GPa": [19.5, 19.5, 21.2], "linear_compressibilities_along_x_y_z_per_TPa": [1.95, 1.95, 16.2], "longitudinal_sound_speed_km_per_s": 3.75, "transverse_sound_speed_km_per_s": 1.54, "mean_sound_speed_km_per_s": 1.74, "debye_temperature_K": 200, "minimum_lattice_thermal_conductivity_W_per_m_K": 0.56}, "structure": {"cell": {"a": 5.883, "c": 5.257}, "sites": [["Ag", "1a", 0, 0, 0], ["Ba", "1d", "1/3", "2/3", 0.5], ["Rh", "1e", "2/3", "1/3", 0], ["F", "6l", 0.389, 0.0548, 0.7859]], "relaxed_in": "r²SCAN", "starting_structure": "a calculated one from the Alexandria database"}, "ground_state": {"method": "r²SCAN", "program": "dft", "energy_above_hull_meV_per_atom": 59, "magnetic_order": "none"}, "notes_on_the_results": {"notes": ["The crystal is so anisotropic that its polycrystal's shear modulus, and what follows from that, is only a rough guide."]}, "run_times": {"this_property": ["r²SCAN relaxation in a fixed cell for the elastic constants, 4 runs (9 atoms, 150 k-points): from 13 s (4 steps) to 14 s (5 steps) on 16 vCPUs (AMD EPYC), summing to 54 s.", "r²SCAN relaxation in a fixed cell for the elastic constants (9 atoms, 150 k-points, 1 step): 12 s on 4 vCPUs (AMD EPYC).", "Together these used 15 vCPU-minutes."]}}